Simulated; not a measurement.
{"formula": "BaSr3Si2", "space_group": "Pmc2_1", "property": "Seebeck coefficient against doping and temperature", "of": {"carriers": "electrons"}, "method": {"name": "Boltzmann equation at a constant relaxation time, on HSE06's bands with spin–orbit coupling, as our own script fitted them to its levels and r²SCAN's", "program": "The DFT code and BoltzTraP2 26.3.1", "known_error": "In our tests on 16 doped crystals with gaps under 1 eV in r²SCAN, it missed 66 measured coefficients by 20 μV/K in the median, and nine in ten by under 70. Our checks add no k-points between the lines that a note describes, so a value can occasionally be off by several times what they show, above all where many bands cross near an edge, as in a supercell."}, "notes": ["The undoped values hang on the gap, and the coefficient above all on the assumption that electrons and holes have the same relaxation time. At 300 K they hold only for a perfect crystal, since a real one's defects can outnumber so few carriers.", "Each mass is that of one parabolic band with as many electrons and the same conductivity or Seebeck coefficient. Those are of the electrons alone, and count the undoped crystal's own among them.", "The values without an axis are for grains of all orientations side by side.", "While one sign of carrier conducts, the coefficient depends on how the relaxation time changes with energy, and not on its length. The second set of values has scattering in proportion to the density of states, which in doped crystals missed measurements by more, nearly always falling short, and sometimes had the wrong sign.", "Doping only moves the Fermi level in the static crystal's bands, which is crude at 10²¹ per cm³. Phonon drag and polarons are left out, and whether the crystal can be so doped or so heated isn't calculated."], "caution": "Some of these results are doubtful; see the notes after them.", "values": {"net_doping_per_cm3": [1e+18, 1e+19, 1e+20, 1e+21], "seebeck_coefficient_microvolt_per_K": {"300 K": [-328, -149, -44, null], "600 K": [-416, -235, -92, null], "900 K": [-263, -290, -145, -84]}, "seebeck_coefficient_with_scattering_by_density_of_states_microvolt_per_K": {"300 K": [-275, -101, -12, null], "600 K": [-359, -173, -30, null], "900 K": [-306, -220, -58, 47]}, "seebeck_coefficient_by_axis_microvolt_per_K": {"a": {"300 K": [-326, -147, -44, null], "600 K": [-412, -232, -90, null], "900 K": [-252, -285, -139, -65]}, "b": {"300 K": [-334, -156, -48, null], "600 K": [-430, -244, -98, null], "900 K": [-327, -302, -149, -82]}, "c": {"300 K": [-327, -148, -42, null], "600 K": [-417, -234, -94, null], "900 K": [-251, -297, -162, -124]}}, "conductivity_over_relaxation_time_1e18_per_ohm_m_s": {"300 K": [0.12, 1.1, 8.1, null], "600 K": [0.1, 0.97, 7.6, null], "900 K": [0.23, 0.85, 6.6, 32]}, "conductivity_over_relaxation_time_by_axis_1e18_per_ohm_m_s": {"a": {"300 K": [0.23, 2.2, 16, null], "600 K": [0.2, 1.9, 15, null], "900 K": [0.46, 1.6, 13, 54]}, "b": {"300 K": [0.051, 0.5, 4.2, null], "600 K": [0.048, 0.46, 3.9, null], "900 K": [0.11, 0.42, 3.4, 16]}, "c": {"300 K": [0.067, 0.63, 4.5, null], "600 K": [0.058, 0.55, 4.2, null], "900 K": [0.13, 0.48, 3.8, 26]}}, "undoped_seebeck_coefficient_microvolt_per_K": {"300 K": -164, "600 K": -174, "900 K": -196}, "undoped_seebeck_coefficient_with_scattering_by_density_of_states_microvolt_per_K": {"300 K": -661, "600 K": -402, "900 K": -303}, "undoped_seebeck_coefficient_by_axis_microvolt_per_K": {"a": {"300 K": -32, "600 K": -125, "900 K": -183}, "b": {"300 K": -592, "600 K": -373, "900 K": -284}, "c": {"300 K": -500, "600 K": -227, "900 K": -175}}, "undoped_conductivity_over_relaxation_time_1e18_per_ohm_m_s": {"300 K": 2.9e-05, "600 K": 0.017, "900 K": 0.2}, "undoped_conductivity_over_relaxation_time_by_axis_1e18_per_ohm_m_s": {"a": {"300 K": 6.5e-05, "600 K": 0.036, "900 K": 0.39}, "b": {"300 K": 9.7e-06, "600 K": 0.0066, "900 K": 0.086}, "c": {"300 K": 1.3e-05, "600 K": 0.009, "900 K": 0.11}}, "undoped_carriers_of_each_sign_per_cm3": {"300 K": 150000000000000.0, "600 K": 1.1e+17, "900 K": 1.8e+18}, "fermi_level_above_the_conduction_band_bottom_eV": {"300 K": [-0.03, 0.05, 0.23, null], "600 K": [-0.13, 0.0, 0.21, null], "900 K": [-0.18, -0.06, 0.17, 0.49]}, "conductivity_mass_in_electron_masses": {"300 K": [0.24, 0.25, 0.35, null], "600 K": [0.28, 0.29, 0.37, null], "900 K": [0.34, 0.34, 0.43, 0.88]}, "seebeck_mass_in_electron_masses": {"300 K": [0.27, 0.28, 0.32, null], "600 K": [0.29, 0.3, 0.35, null], "900 K": [0.34, 0.34, 0.42, 0.98]}, "highest_power_factor_over_relaxation_time_1e10_W_per_m_K2_s": {"300 K": 4.4, "600 K": 14, "900 K": 22}, "doping_at_that_power_factor_per_cm3": {"300 K": 7e+20, "600 K": 9e+20, "900 K": 1e+21}, "seebeck_coefficient_at_that_power_factor_microvolt_per_K": {"300 K": -38, "600 K": -65, "900 K": -85}, "with_a_coefficient_of_at_least_100_microvolt_per_K": {"highest_power_factor_over_relaxation_time_1e10_W_per_m_K2_s": {"300 K": 2.5, "600 K": 6.7, "900 K": 20}, "doping_at_that_power_factor_per_cm3": {"300 K": 1e+19, "600 K": 4e+19, "900 K": 5e+20}, "seebeck_coefficient_at_that_power_factor_microvolt_per_K": {"300 K": -136, "600 K": -134, "900 K": -100}}, "gap_of_these_bands_eV": 0.56}, "structure": {"cell": {"a": 5.198, "b": 9.618, "c": 8.353}, "sites": [["Ba", "2a", 0, 0.0756, 0], ["Sr", "2a", 0, 0.3314, 0.3726], ["Sr", "2b", 0.5, 0.174, 0.6678], ["Sr", "2b", 0.5, 0.4254, 0.0439], ["Si", "2a", 0, 0.3547, 0.7589], ["Si", "2b", 0.5, 0.1516, 0.2786]], "relaxed_in": "r²SCAN", "starting_structure": "a calculated one from the Alexandria database"}, "ground_state": {"method": "r²SCAN", "program": "dft", "energy_above_hull_meV_per_atom": 4, "magnetic_order": "none"}, "notes_on_the_results": {"notes": ["The bands are r²SCAN's, corrected by a fit to HSE06's own levels at 52 k-points. Near the edges the fit misses a point that is left out of it by about 5 meV, on average.", "The bands have a gap of 0.56 eV, against a gap of 0.34 eV in r²SCAN with spin–orbit coupling. HSE06 was made self-consistent on a thin k-mesh, which can widen a narrow gap by about 0.05 eV.", "Within 0.3 eV of their bottom, the conduction bands have minima at Γ (one valley).", "The sums count the calculated bands' states within 1.2 eV of the band edges, with BoltzTraP2's limit on the Fermi function's argument (fd._FD_XMAX) set to 60. For the second set, our script finds the mean squared velocity at each energy in bins of 0.005 meV, on up to eight randomly shifted k-meshes.", "BoltzTraP2 interpolated the bands from 288 k-points that symmetry leaves distinct, and misses further points near the edges by about 4 meV. The crystal's lattice planes lie up to 9.6 Å apart, so each k-point near a band edge was put on a line of 12 across the zone, at right angles to those planes. As a check, the sums were repeated with lines of half as many, and with a Fourier series that is smoother from one line to the next, each time with other random shifts. That changes the given tables of Seebeck coefficients and conductivities by 4% or less, with a coefficient's size taken as at least 86 μV/K and at most 500.", "The undoped crystal's own electrons and holes change the coefficient by 10 μV/K or more up to 10¹⁹ per cm³ at 900 K, and the second set's often at heavier doping and lower temperature too. Those values hang on the gap, and on giving electrons and holes the same relaxation time.", "A null Seebeck coefficient at one doping is where the Fermi level would lie over 0.5 eV beyond the gap, which wasn't calculated.", "The highest power factor is sought among the dopings of 10¹⁷ to 10²¹ per cm³ that give the coefficient the carriers' own sign, and leave the Fermi level within 0.5 eV of the gap. At 300 and 600 K it is still rising at one of those limits. At 300, 600 and 900 K its coefficient is under 100 μV/K in size, so the carriers' own conduction of heat would leave a poor thermoelectric.", "The remaining notes are on the crystal's structure and ground state.", "In r²SCAN, a gap as narrow as this crystal's is often half the real one, or less."]}, "run_times": {"this_property": ["r²SCAN+SOC single point with band energies, 6 runs (12 atoms, 54 k-points): from 12 s (bands at 8 k-points) to 58 s (bands at 38 k-points) on 16 vCPUs, summing to 3.5 min.", "Gaussian-process model of a hybrid's correction to the bands, 3 runs: 1 to 2 s each on 4 vCPUs (AMD EPYC), summing to 4 s.", "HSE06+SOC single point with band energies, 2 runs (12 atoms, 8 k-points, light settings): 7.7 min (bands at 20 k-points) and 8.2 min (bands at 26 k-points) on 16 vCPUs (Intel Xeon).", "r²SCAN+SOC single point with band energies, 2 runs (12 atoms, 54 k-points): 1.9 min (bands at 110 k-points) and 3.7 min (bands at 111 k-points) on 16 vCPUs (Intel Xeon).", "BoltzTraP2, band interpolation and Boltzmann transport, 3 runs (12 atoms, 30 bands): from 26 s to 44 s (both of those: 288 irreducible k-points) on 4 vCPUs (AMD EPYC), summing to 1.8 min.", "BoltzTraP2, band interpolation and search for valleys (12 atoms, 30 bands, 73 irreducible k-points): 8 s on 4 vCPUs (AMD EPYC).", "Together these used 6.8 vCPU-hours."]}}